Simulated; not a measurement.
{"series": "on hydroxylated α-Al₂O₃(0001), with 15.3 bridging OH per nm²: H₂O replaces one Cl of grafted AlCl₃ monomer", "what_changes": "the number of ligands lost to the surface before", "about": "These values are gathered from the members' own records, and the series may have further members that aren't given here. A pair of members is compared in the methods that have both. The methods disagree on it if two put it in opposite orders, each by more than any stated margin, and it's otherwise too close to tell if one is within that margin. Signs are counted likewise. A percentage is null where the mean size is within the margin. Agreement between methods doesn't show that they're right.", "quantities": [{"quantity": "the largest rise on the whole way from the reactants to the products, any desorption included, in eV", "methods_and_checks": ["Plane-wave PAW DFT on slabs in the DFT code, with no zero-point terms. A learned potential proposed the structures, r²SCAN+rVV10 converged them, and any other method is a single point on those. This sort of step missed our check against measurements. Against 4 measured apparent activation energies, of silanes with silica's OH and of water with Al–CH₃, with zero-point terms added, r²SCAN+rVV10 was off by 0.27 eV on average (31% of their mean size), and too low in 2. On the same structures the error was 0.26 eV (30%) in HSE06-D3(BJ), 0.28 eV (33%) in rev-vdW-DF2, 0.48 eV (56%) in RPBE. Of 5 differences over 0.3 eV between those cases, r²SCAN+rVV10 had the right sign in 3, and was off by 0.45 eV (55%) on average. One reference was measured in supercritical CO₂, and one is our slope through two measured rates. No barrier of a metal precursor, or on a nitride, was checked. As a rough test of energies, one molecule's ligand exchanges in r²SCAN+rVV10 released this share of a whole cycle's measured heat, which includes the film's condensation: 72% for Al₂O₃. RPBE has no dispersion term, so can put a state that dispersion binds, as it does a large adsorbed molecule, far too high. The methods' agreement is therefore also counted without it."], "members": [{"member": "1", "note": "Its own record lists a doubt.", "r²SCAN+rVV10": 1.0, "HSE06-D3(BJ)": 0.99, "rev-vdW-DF2": 0.88, "RPBE": 0.36, "ωB97M-V": 0.95}, {"member": "2", "note": "Its own record lists a doubt.", "r²SCAN+rVV10": 1.24, "HSE06-D3(BJ)": 1.29, "rev-vdW-DF2": 1.13, "RPBE": 0.78, "ωB97M-V": 1.2}], "agreement": {"margin": 0.03, "all methods but RPBE": {"on_each_member's_sign": {"agree": 2, "disagree": 0}, "on_each_pair's_order": {"agree": 1, "disagree": 0}}, "all methods": {"on_each_member's_sign": {"agree": 2, "disagree": 0}, "on_each_pair's_order": {"agree": 1, "disagree": 0}}, "HSE06-D3(BJ) against r²SCAN+rVV10": {"on_each_member's_sign": {"agree": 2, "disagree": 0}, "on_each_pair's_order": {"agree": 1, "disagree": 0}, "mean_difference": 0.02, "mean_absolute_difference_as_percent_of_the_mean_size": 2.7, "mean_absolute_difference_in_changes_between_members_as_percent_of_their_mean_size": 25.0}, "rev-vdW-DF2 against r²SCAN+rVV10": {"on_each_member's_sign": {"agree": 2, "disagree": 0}, "on_each_pair's_order": {"agree": 1, "disagree": 0}, "mean_difference": -0.115, "mean_absolute_difference_as_percent_of_the_mean_size": 10.3, "mean_absolute_difference_in_changes_between_members_as_percent_of_their_mean_size": 4.2}, "ωB97M-V against r²SCAN+rVV10": {"on_each_member's_sign": {"agree": 2, "disagree": 0}, "on_each_pair's_order": {"agree": 1, "disagree": 0}, "mean_difference": -0.045, "mean_absolute_difference_as_percent_of_the_mean_size": 4.0, "mean_absolute_difference_in_changes_between_members_as_percent_of_their_mean_size": 4.2}, "RPBE against r²SCAN+rVV10": {"on_each_member's_sign": {"agree": 2, "disagree": 0}, "on_each_pair's_order": {"agree": 1, "disagree": 0}, "mean_difference": -0.55, "mean_absolute_difference_as_percent_of_the_mean_size": 49.1, "mean_absolute_difference_in_changes_between_members_as_percent_of_their_mean_size": 75.0}}}, {"quantity": "the adsorption energy, in eV", "methods_and_checks": ["Plane-wave PAW DFT on slabs in the DFT code, with no zero-point terms. A learned potential proposed the structures, r²SCAN+rVV10 converged them, and any other method is a single point on those. This sort of step missed our check against measurements. Against 4 measured apparent activation energies, of silanes with silica's OH and of water with Al–CH₃, with zero-point terms added, r²SCAN+rVV10 was off by 0.27 eV on average (31% of their mean size), and too low in 2. On the same structures the error was 0.26 eV (30%) in HSE06-D3(BJ), 0.28 eV (33%) in rev-vdW-DF2, 0.48 eV (56%) in RPBE. Of 5 differences over 0.3 eV between those cases, r²SCAN+rVV10 had the right sign in 3, and was off by 0.45 eV (55%) on average. One reference was measured in supercritical CO₂, and one is our slope through two measured rates. No barrier of a metal precursor, or on a nitride, was checked. As a rough test of energies, one molecule's ligand exchanges in r²SCAN+rVV10 released this share of a whole cycle's measured heat, which includes the film's condensation: 72% for Al₂O₃. RPBE has no dispersion term, so can put a state that dispersion binds, as it does a large adsorbed molecule, far too high. The methods' agreement is therefore also counted without it."], "members": [{"member": "1", "note": "Its own record lists a doubt.", "r²SCAN+rVV10": -0.79, "HSE06-D3(BJ)": -0.67, "rev-vdW-DF2": -0.67, "RPBE": -0.15, "ωB97M-V": -0.73}, {"member": "2", "note": "Its own record lists a doubt.", "r²SCAN+rVV10": -0.69, "HSE06-D3(BJ)": -0.65, "rev-vdW-DF2": -0.63, "RPBE": -0.27, "ωB97M-V": -0.64}], "agreement": {"margin": 0.03, "all methods but RPBE": {"on_each_member's_sign": {"agree": 2, "disagree": 0}, "on_each_pair's_order": {"agree": 0, "disagree": 0, "too_close_to_tell": 1}}, "all methods": {"on_each_member's_sign": {"agree": 2, "disagree": 0}, "on_each_pair's_order": {"agree": 0, "disagree": 1}}, "HSE06-D3(BJ) against r²SCAN+rVV10": {"on_each_member's_sign": {"agree": 2, "disagree": 0}, "on_each_pair's_order": {"agree": 0, "disagree": 0, "too_close_to_tell": 1}, "mean_difference": 0.08, "mean_absolute_difference_as_percent_of_the_mean_size": 10.8, "mean_absolute_difference_in_changes_between_members_as_percent_of_their_mean_size": 80.0}, "rev-vdW-DF2 against r²SCAN+rVV10": {"on_each_member's_sign": {"agree": 2, "disagree": 0}, "on_each_pair's_order": {"agree": 1, "disagree": 0}, "mean_difference": 0.09, "mean_absolute_difference_as_percent_of_the_mean_size": 12.2, "mean_absolute_difference_in_changes_between_members_as_percent_of_their_mean_size": 60.0}, "ωB97M-V against r²SCAN+rVV10": {"on_each_member's_sign": {"agree": 2, "disagree": 0}, "on_each_pair's_order": {"agree": 1, "disagree": 0}, "mean_difference": 0.055, "mean_absolute_difference_as_percent_of_the_mean_size": 7.4, "mean_absolute_difference_in_changes_between_members_as_percent_of_their_mean_size": 10.0}, "RPBE against r²SCAN+rVV10": {"on_each_member's_sign": {"agree": 2, "disagree": 0}, "on_each_pair's_order": {"agree": 0, "disagree": 1}, "mean_difference": 0.53, "mean_absolute_difference_as_percent_of_the_mean_size": 71.6, "mean_absolute_difference_in_changes_between_members_as_percent_of_their_mean_size": 220.0}}}, {"quantity": "the reaction energy, in eV", "methods_and_checks": ["Plane-wave PAW DFT on slabs in the DFT code, with no zero-point terms. A learned potential proposed the structures, r²SCAN+rVV10 converged them, and any other method is a single point on those. This sort of step missed our check against measurements. Against 4 measured apparent activation energies, of silanes with silica's OH and of water with Al–CH₃, with zero-point terms added, r²SCAN+rVV10 was off by 0.27 eV on average (31% of their mean size), and too low in 2. On the same structures the error was 0.26 eV (30%) in HSE06-D3(BJ), 0.28 eV (33%) in rev-vdW-DF2, 0.48 eV (56%) in RPBE. Of 5 differences over 0.3 eV between those cases, r²SCAN+rVV10 had the right sign in 3, and was off by 0.45 eV (55%) on average. One reference was measured in supercritical CO₂, and one is our slope through two measured rates. No barrier of a metal precursor, or on a nitride, was checked. As a rough test of energies, one molecule's ligand exchanges in r²SCAN+rVV10 released this share of a whole cycle's measured heat, which includes the film's condensation: 72% for Al₂O₃. RPBE has no dispersion term, so can put a state that dispersion binds, as it does a large adsorbed molecule, far too high. The methods' agreement is therefore also counted without it."], "members": [{"member": "1", "note": "Its own record lists a doubt.", "r²SCAN+rVV10": 0.21, "HSE06-D3(BJ)": 0.32, "rev-vdW-DF2": 0.21, "RPBE": 0.21, "ωB97M-V": 0.23}, {"member": "2", "note": "Its own record lists a doubt.", "r²SCAN+rVV10": 0.55, "HSE06-D3(BJ)": 0.64, "rev-vdW-DF2": 0.5, "RPBE": 0.51, "ωB97M-V": 0.56}], "agreement": {"margin": 0.03, "all methods but RPBE": {"on_each_member's_sign": {"agree": 2, "disagree": 0}, "on_each_pair's_order": {"agree": 1, "disagree": 0}}, "all methods": {"on_each_member's_sign": {"agree": 2, "disagree": 0}, "on_each_pair's_order": {"agree": 1, "disagree": 0}}, "HSE06-D3(BJ) against r²SCAN+rVV10": {"on_each_member's_sign": {"agree": 2, "disagree": 0}, "on_each_pair's_order": {"agree": 1, "disagree": 0}, "mean_difference": 0.1, "mean_absolute_difference_as_percent_of_the_mean_size": 26.3, "mean_absolute_difference_in_changes_between_members_as_percent_of_their_mean_size": 5.9}, "rev-vdW-DF2 against r²SCAN+rVV10": {"on_each_member's_sign": {"agree": 2, "disagree": 0}, "on_each_pair's_order": {"agree": 1, "disagree": 0}, "mean_difference": -0.025, "mean_absolute_difference_as_percent_of_the_mean_size": 6.6, "mean_absolute_difference_in_changes_between_members_as_percent_of_their_mean_size": 14.7}, "ωB97M-V against r²SCAN+rVV10": {"on_each_member's_sign": {"agree": 2, "disagree": 0}, "on_each_pair's_order": {"agree": 1, "disagree": 0}, "mean_difference": 0.015, "mean_absolute_difference_as_percent_of_the_mean_size": 3.9, "mean_absolute_difference_in_changes_between_members_as_percent_of_their_mean_size": 2.9}, "RPBE against r²SCAN+rVV10": {"on_each_member's_sign": {"agree": 2, "disagree": 0}, "on_each_pair's_order": {"agree": 1, "disagree": 0}, "mean_difference": -0.02, "mean_absolute_difference_as_percent_of_the_mean_size": 5.3, "mean_absolute_difference_in_changes_between_members_as_percent_of_their_mean_size": 11.8}}}]}